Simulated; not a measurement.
{"formula": "DyAsTe", "space_group": "Pnma", "property": "orbital make-up of the electronic states", "method": {"name": "r²SCAN, with Löwdin's projections of the states", "program": "our DFT code", "known_error": "In our tests on 61 crystals, our DFT code and VASP agreed within 0.05 eV on a centre and 1 point on a share nine times in ten, but another choice of orbitals often changes a share by 10 to 60% of itself, and typically moves a centre by 0.1 eV, or by 0.3 for an early metal's d and 0.7 for a metal's p."}, "notes": ["Our DFT code projects the states on free atoms' orbitals, made orthogonal by Löwdin's method, and our own script averages over energy, so counts and shares are approximate.", "A shell's centre is the mean energy of the middle 80% of its filled states, over all its element's atoms, and its marks are the means around their 10% and 90% points. Its count includes its share of the bonds, so a formally empty shell has one too.", "Energies are from the valence-band top, and states are counted down to −17 eV. A shell may have gaps between its marks, so its centre is a mean and needn't be a level. Weight in a distant band can pull a mark far out, and the centre too.", "The shares of the highest filled and the lowest empty state are means over any states that are degenerate with them. Those within 0.3 eV can differ, since a flatter band nearby can outweigh that state.", "The rest of the states lies in shells that aren't named, such as most elements' outer s, or in no orbital, as between the atoms. Most metals' empty p shells aren't projected on, so their neighbours' counts and shares take in part of that weight.", "The d shell of Dy is wide enough to take in part of the neighbours' states, so its weight in the filled states can be too high.", "These states are calculated without spin–orbit coupling, which would split Te 5p.", "The remaining notes are on the crystal's structure and ground state.", "Dy is calculated as trivalent, with its 4f electrons held in the core, so their moment and levels are left out. Its PAW file is pslibrary's, regenerated with an added f projector that was set by agreement with VASP.", "The ground state's values with spin–orbit coupling are our DFT code's without it, plus the changes that VASP finds in r²SCAN, since our DFT code can't add it with our PAW files that hold 4f electrons in the core."], "caution": "The crystal's structure or ground state is in some doubt; see the notes after the results.", "values": {"filled_shells": {"Dy 5d": {"electrons_per_atom": 2.1, "centre_eV": null, "lower_mark_eV": null, "upper_mark_eV": -1.1}, "As 4s": {"electrons_per_atom": 1.7, "centre_eV": -10.76, "lower_mark_eV": -13.1, "upper_mark_eV": -5.6}, "As 4p": {"electrons_per_atom": 3.4, "centre_eV": -3.09, "lower_mark_eV": -6.8, "upper_mark_eV": -1.1}, "Te 5s": {"electrons_per_atom": 1.7, "centre_eV": -11.25, "lower_mark_eV": -11.9, "upper_mark_eV": -9.6}, "Te 5p": {"electrons_per_atom": 4.4, "centre_eV": -2.78, "lower_mark_eV": -4.7, "upper_mark_eV": -1.2}}, "shares_within_0.3_eV_of_the_valence_band_top_percent": {"As 4p": 42, "Te 5p": 36, "Dy 5d": 12, "As 4s": 5, "Te 5s": 2, "the rest": 4}, "shares_within_0.3_eV_of_the_conduction_band_bottom_percent": {"As 4p": 38, "Dy 5d": 35, "Te 5p": 12, "As 4s": 5, "Te 5s": 2, "the rest": 8}, "shares_of_the_highest_filled_state_percent": {"Te 5p": 40, "As 4p": 40, "Dy 5d": 8, "As 4s": 6, "Te 5s": 2, "the rest": 5}, "shares_of_the_lowest_empty_state_percent": {"As 4p": 43, "Dy 5d": 31, "As 4s": 9, "Te 5p": 7, "Te 5s": 1, "the rest": 9}}, "structure": {"cell": {"a": 7.534, "b": 4.049, "c": 9.917}, "sites": [["Dy", "4c", 0.2314, 0.25, 0.1583], ["As", "4c", 0.0958, 0.25, 0.4607], ["Te", "4c", 0.0846, 0.25, 0.8511]], "relaxed_in": "r²SCAN", "starting_structure": "a measured one from the Crystallography Open Database"}, "ground_state": {"method": "r²SCAN", "program": "our DFT code", "energy_above_hull_meV_per_atom": 0, "magnetic_order_without_4f_moments": "none"}, "notes_on_the_results": {"notes": ["Part of Dy 5d lies far down, among the s bands, which pull its lower mark down to −10.2 eV, and can pull its centre too, which comes out at −3.25 eV, so neither is given as a value.", "The remaining notes are on the crystal's structure and ground state.", "The ground state's band edges weren't searched for again with spin–orbit coupling, so its gap with that may be too wide.", "Without spin–orbit coupling, a narrow gap in r²SCAN of a compound of Sb, Te, Hg or Tl can be too wide as well as too narrow."]}, "run_times": {"this_property": ["Our DFT code, r²SCAN single point with density of states (12 atoms, 84 k-points, 672-point k-mesh for the density of states): 34 s on 16 vCPUs (AMD EPYC)."]}}